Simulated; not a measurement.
{"series": "dissociative adsorption, as the site changes (reaction: Si₂H₆(g) → Si₂H₅* + H*; crystal: Si; face: (001)-2×1 with rebonded SB steps; cover of the other sites: H)", "what_changes": "the site", "about": "These values are gathered from the members' own records, and the series may have further members that aren't given here. A pair of members is compared in the methods that have both. The methods disagree on it if two put it in opposite orders, each by more than any stated margin, and it's otherwise too close to tell if one is within that margin. Signs are counted likewise. A percentage is null where the mean size is within the margin. Agreement between methods doesn't show that they're right.", "quantities": [{"quantity": "the barrier from the lowest earlier minimum on the surface to the saddle, in eV", "methods_and_checks": [{"for": ["at the two atoms of the upper terrace's last dimer (bare Si and bare Si)"], "about": "Plane-wave PAW DFT on slabs in the DFT code, with no zero-point terms. A learned potential proposed the structures, r²SCAN+rVV10 converged them, and any other method is a single point on those. This sort of step missed our check against measurements. Against 3 measured activation energies of hydrides' and HCl's sticking on Si(001) and Ge(001), with zero-point terms added and the lowest of our mechanisms for each, r²SCAN+rVV10 was off by 0.33 eV on average (98% of their mean size), and too low in each. On the same structures the error was 0.26 eV (77%) in HSE06-D3(BJ), 0.21 eV (62%) in rev-vdW-DF2, 0.19 eV (57%) in RPBE. An apparent activation energy of sticking is only a rough measure of the saddle's energy from the gas. RPBE has no dispersion term, so can put a state that dispersion binds, as it does a large adsorbed molecule, far too high. The methods' agreement is therefore also counted without it. A value “on a cluster” is a hybrid's on the slab, corrected to the named method on a cluster that is cut from it, and so isn't independent of that hybrid's."}, {"for": ["at two neighbouring rebonded atoms at a step's foot (bare Si and bare Si)"], "about": "Plane-wave PAW DFT on slabs in the DFT code, with no zero-point terms. A learned potential proposed the structures, r²SCAN+rVV10 converged them, and any other method is a single point on those. This sort of step missed our check against measurements. Against 3 measured activation energies of hydrides' and HCl's sticking on Si(001) and Ge(001), with zero-point terms added and the lowest of our mechanisms for each, r²SCAN+rVV10 was off by 0.33 eV on average (98% of their mean size), and too low in each. On the same structures the error was 0.26 eV (77%) in HSE06-D3(BJ), 0.21 eV (62%) in rev-vdW-DF2, 0.19 eV (57%) in RPBE. An apparent activation energy of sticking is only a rough measure of the saddle's energy from the gas. RPBE has no dispersion term, so can put a state that dispersion binds, as it does a large adsorbed molecule, far too high. The methods' agreement is therefore also counted without it."}], "members": [{"member": "at the two atoms of the upper terrace's last dimer (bare Si and bare Si)", "note": "Its own record lists a doubt. In one of its states a bare dimer is flat, and the methods disagree on what that costs.", "r²SCAN+rVV10": 0.12, "HSE06-D3(BJ)": 0.14, "rev-vdW-DF2": 0.17, "RPBE": 0.09}, {"member": "at two neighbouring rebonded atoms at a step's foot (bare Si and bare Si)", "r²SCAN+rVV10": 0.08, "HSE06-D3(BJ)": 0.06, "rev-vdW-DF2": -0.06, "RPBE": 0.02}], "agreement": {"margin": 0.03, "all methods but RPBE": {"on_each_member's_sign": {"agree": 1, "disagree": 1}, "on_each_pair's_order": {"agree": 1, "disagree": 0}}, "all methods": {"on_each_member's_sign": {"agree": 1, "disagree": 1}, "on_each_pair's_order": {"agree": 1, "disagree": 0}}, "HSE06-D3(BJ) against r²SCAN+rVV10": {"on_each_member's_sign": {"agree": 2, "disagree": 0}, "on_each_pair's_order": {"agree": 1, "disagree": 0}, "mean_difference": 0.0, "mean_absolute_difference_as_percent_of_the_mean_size": 20.0, "mean_absolute_difference_in_changes_between_members_as_percent_of_their_mean_size": 100.0}, "rev-vdW-DF2 against r²SCAN+rVV10": {"on_each_member's_sign": {"agree": 1, "disagree": 1}, "on_each_pair's_order": {"agree": 1, "disagree": 0}, "mean_difference": -0.045, "mean_absolute_difference_as_percent_of_the_mean_size": 95.0, "mean_absolute_difference_in_changes_between_members_as_percent_of_their_mean_size": 475.0}, "RPBE against r²SCAN+rVV10": {"on_each_member's_sign": {"agree": 1, "disagree": 0, "too_close_to_tell": 1}, "on_each_pair's_order": {"agree": 1, "disagree": 0}, "mean_difference": -0.045, "mean_absolute_difference_as_percent_of_the_mean_size": 45.0, "mean_absolute_difference_in_changes_between_members_as_percent_of_their_mean_size": 75.0}}}, {"quantity": "the largest rise on the whole way from the reactants to the products, any desorption included, in eV", "methods_and_checks": [{"for": ["at the two atoms of the upper terrace's last dimer (bare Si and bare Si)"], "about": "Plane-wave PAW DFT on slabs in the DFT code, with no zero-point terms. A learned potential proposed the structures, r²SCAN+rVV10 converged them, and any other method is a single point on those. This sort of step missed our check against measurements. Against 3 measured activation energies of hydrides' and HCl's sticking on Si(001) and Ge(001), with zero-point terms added and the lowest of our mechanisms for each, r²SCAN+rVV10 was off by 0.33 eV on average (98% of their mean size), and too low in each. On the same structures the error was 0.26 eV (77%) in HSE06-D3(BJ), 0.21 eV (62%) in rev-vdW-DF2, 0.19 eV (57%) in RPBE. An apparent activation energy of sticking is only a rough measure of the saddle's energy from the gas. RPBE has no dispersion term, so can put a state that dispersion binds, as it does a large adsorbed molecule, far too high. The methods' agreement is therefore also counted without it. A value “on a cluster” is a hybrid's on the slab, corrected to the named method on a cluster that is cut from it, and so isn't independent of that hybrid's."}, {"for": ["at two neighbouring rebonded atoms at a step's foot (bare Si and bare Si)"], "about": "Plane-wave PAW DFT on slabs in the DFT code, with no zero-point terms. A learned potential proposed the structures, r²SCAN+rVV10 converged them, and any other method is a single point on those. This sort of step missed our check against measurements. Against 3 measured activation energies of hydrides' and HCl's sticking on Si(001) and Ge(001), with zero-point terms added and the lowest of our mechanisms for each, r²SCAN+rVV10 was off by 0.33 eV on average (98% of their mean size), and too low in each. On the same structures the error was 0.26 eV (77%) in HSE06-D3(BJ), 0.21 eV (62%) in rev-vdW-DF2, 0.19 eV (57%) in RPBE. An apparent activation energy of sticking is only a rough measure of the saddle's energy from the gas. RPBE has no dispersion term, so can put a state that dispersion binds, as it does a large adsorbed molecule, far too high. The methods' agreement is therefore also counted without it."}], "members": [{"member": "at the two atoms of the upper terrace's last dimer (bare Si and bare Si)", "note": "Its own record lists a doubt. In one of its states a bare dimer is flat, and the methods disagree on what that costs.", "r²SCAN+rVV10": 0.12, "HSE06-D3(BJ)": 0.14, "rev-vdW-DF2": 0.17, "RPBE": 0.31}, {"member": "at two neighbouring rebonded atoms at a step's foot (bare Si and bare Si)", "r²SCAN+rVV10": 0.08, "HSE06-D3(BJ)": 0.06, "rev-vdW-DF2": 0.0, "RPBE": 0.25}], "agreement": {"margin": 0.03, "all methods but RPBE": {"on_each_member's_sign": {"agree": 1, "disagree": 0, "too_close_to_tell": 1}, "on_each_pair's_order": {"agree": 1, "disagree": 0}}, "all methods": {"on_each_member's_sign": {"agree": 1, "disagree": 0, "too_close_to_tell": 1}, "on_each_pair's_order": {"agree": 1, "disagree": 0}}, "HSE06-D3(BJ) against r²SCAN+rVV10": {"on_each_member's_sign": {"agree": 2, "disagree": 0}, "on_each_pair's_order": {"agree": 1, "disagree": 0}, "mean_difference": 0.0, "mean_absolute_difference_as_percent_of_the_mean_size": 20.0, "mean_absolute_difference_in_changes_between_members_as_percent_of_their_mean_size": 100.0}, "rev-vdW-DF2 against r²SCAN+rVV10": {"on_each_member's_sign": {"agree": 1, "disagree": 0, "too_close_to_tell": 1}, "on_each_pair's_order": {"agree": 1, "disagree": 0}, "mean_difference": -0.015, "mean_absolute_difference_as_percent_of_the_mean_size": 65.0, "mean_absolute_difference_in_changes_between_members_as_percent_of_their_mean_size": 325.0}, "RPBE against r²SCAN+rVV10": {"on_each_member's_sign": {"agree": 2, "disagree": 0}, "on_each_pair's_order": {"agree": 1, "disagree": 0}, "mean_difference": 0.18, "mean_absolute_difference_as_percent_of_the_mean_size": 180.0, "mean_absolute_difference_in_changes_between_members_as_percent_of_their_mean_size": 50.0}}}, {"quantity": "the saddle's energy from the gas, in eV", "methods_and_checks": [{"for": ["at the two atoms of the upper terrace's last dimer (bare Si and bare Si)"], "about": "Plane-wave PAW DFT on slabs in the DFT code, with no zero-point terms. A learned potential proposed the structures, r²SCAN+rVV10 converged them, and any other method is a single point on those. This sort of step missed our check against measurements. Against 3 measured activation energies of hydrides' and HCl's sticking on Si(001) and Ge(001), with zero-point terms added and the lowest of our mechanisms for each, r²SCAN+rVV10 was off by 0.33 eV on average (98% of their mean size), and too low in each. On the same structures the error was 0.26 eV (77%) in HSE06-D3(BJ), 0.21 eV (62%) in rev-vdW-DF2, 0.19 eV (57%) in RPBE. An apparent activation energy of sticking is only a rough measure of the saddle's energy from the gas. RPBE has no dispersion term, so can put a state that dispersion binds, as it does a large adsorbed molecule, far too high. The methods' agreement is therefore also counted without it. A value “on a cluster” is a hybrid's on the slab, corrected to the named method on a cluster that is cut from it, and so isn't independent of that hybrid's."}, {"for": ["at two neighbouring rebonded atoms at a step's foot (bare Si and bare Si)"], "about": "Plane-wave PAW DFT on slabs in the DFT code, with no zero-point terms. A learned potential proposed the structures, r²SCAN+rVV10 converged them, and any other method is a single point on those. This sort of step missed our check against measurements. Against 3 measured activation energies of hydrides' and HCl's sticking on Si(001) and Ge(001), with zero-point terms added and the lowest of our mechanisms for each, r²SCAN+rVV10 was off by 0.33 eV on average (98% of their mean size), and too low in each. On the same structures the error was 0.26 eV (77%) in HSE06-D3(BJ), 0.21 eV (62%) in rev-vdW-DF2, 0.19 eV (57%) in RPBE. An apparent activation energy of sticking is only a rough measure of the saddle's energy from the gas. RPBE has no dispersion term, so can put a state that dispersion binds, as it does a large adsorbed molecule, far too high. The methods' agreement is therefore also counted without it."}], "members": [{"member": "at the two atoms of the upper terrace's last dimer (bare Si and bare Si)", "note": "Its own record lists a doubt. In one of its states a bare dimer is flat, and the methods disagree on what that costs.", "r²SCAN+rVV10": -0.24, "CCSD(T) on a cluster": -0.07, "HSE06-D3(BJ)": -0.41, "rev-vdW-DF2": -0.2, "RPBE": 0.23, "ωB97M-V on a cluster": -0.27}, {"member": "at two neighbouring rebonded atoms at a step's foot (bare Si and bare Si)", "r²SCAN+rVV10": -0.32, "HSE06-D3(BJ)": -0.56, "rev-vdW-DF2": -0.52, "RPBE": 0.25}], "agreement": {"margin": 0.03, "all methods but CCSD(T) on a cluster and RPBE and ωB97M-V on a cluster": {"on_each_member's_sign": {"agree": 2, "disagree": 0}, "on_each_pair's_order": {"agree": 1, "disagree": 0}}, "all methods": {"on_each_member's_sign": {"agree": 0, "disagree": 2}, "on_each_pair's_order": {"agree": 0, "disagree": 0, "too_close_to_tell": 1}}, "HSE06-D3(BJ) against r²SCAN+rVV10": {"on_each_member's_sign": {"agree": 2, "disagree": 0}, "on_each_pair's_order": {"agree": 1, "disagree": 0}, "mean_difference": -0.205, "mean_absolute_difference_as_percent_of_the_mean_size": 73.2, "mean_absolute_difference_in_changes_between_members_as_percent_of_their_mean_size": 87.5}, "rev-vdW-DF2 against r²SCAN+rVV10": {"on_each_member's_sign": {"agree": 2, "disagree": 0}, "on_each_pair's_order": {"agree": 1, "disagree": 0}, "mean_difference": -0.08, "mean_absolute_difference_as_percent_of_the_mean_size": 42.9, "mean_absolute_difference_in_changes_between_members_as_percent_of_their_mean_size": 300.0}, "RPBE against r²SCAN+rVV10": {"on_each_member's_sign": {"agree": 0, "disagree": 2}, "on_each_pair's_order": {"agree": 0, "disagree": 0, "too_close_to_tell": 1}, "mean_difference": 0.52, "mean_absolute_difference_as_percent_of_the_mean_size": 185.7, "mean_absolute_difference_in_changes_between_members_as_percent_of_their_mean_size": 125.0}}}, {"quantity": "the adsorption energy, in eV", "methods_and_checks": [{"for": ["at the two atoms of the upper terrace's last dimer (bare Si and bare Si)"], "about": "Plane-wave PAW DFT on slabs in the DFT code, with no zero-point terms. A learned potential proposed the structures, r²SCAN+rVV10 converged them, and any other method is a single point on those. This sort of step missed our check against measurements. Against 3 measured activation energies of hydrides' and HCl's sticking on Si(001) and Ge(001), with zero-point terms added and the lowest of our mechanisms for each, r²SCAN+rVV10 was off by 0.33 eV on average (98% of their mean size), and too low in each. On the same structures the error was 0.26 eV (77%) in HSE06-D3(BJ), 0.21 eV (62%) in rev-vdW-DF2, 0.19 eV (57%) in RPBE. An apparent activation energy of sticking is only a rough measure of the saddle's energy from the gas. RPBE has no dispersion term, so can put a state that dispersion binds, as it does a large adsorbed molecule, far too high. The methods' agreement is therefore also counted without it. A value “on a cluster” is a hybrid's on the slab, corrected to the named method on a cluster that is cut from it, and so isn't independent of that hybrid's."}, {"for": ["at two neighbouring rebonded atoms at a step's foot (bare Si and bare Si)"], "about": "Plane-wave PAW DFT on slabs in the DFT code, with no zero-point terms. A learned potential proposed the structures, r²SCAN+rVV10 converged them, and any other method is a single point on those. This sort of step missed our check against measurements. Against 3 measured activation energies of hydrides' and HCl's sticking on Si(001) and Ge(001), with zero-point terms added and the lowest of our mechanisms for each, r²SCAN+rVV10 was off by 0.33 eV on average (98% of their mean size), and too low in each. On the same structures the error was 0.26 eV (77%) in HSE06-D3(BJ), 0.21 eV (62%) in rev-vdW-DF2, 0.19 eV (57%) in RPBE. An apparent activation energy of sticking is only a rough measure of the saddle's energy from the gas. RPBE has no dispersion term, so can put a state that dispersion binds, as it does a large adsorbed molecule, far too high. The methods' agreement is therefore also counted without it."}], "members": [{"member": "at the two atoms of the upper terrace's last dimer (bare Si and bare Si)", "note": "Its own record lists a doubt. In one of its states a bare dimer is flat, and the methods disagree on what that costs.", "r²SCAN+rVV10": -0.36, "HSE06-D3(BJ)": -0.55, "rev-vdW-DF2": -0.37, "RPBE": 0.31}, {"member": "at two neighbouring rebonded atoms at a step's foot (bare Si and bare Si)", "r²SCAN+rVV10": -0.4, "HSE06-D3(BJ)": -0.61, "rev-vdW-DF2": -0.46, "RPBE": 0.23}], "agreement": {"margin": 0.03, "all methods but RPBE": {"on_each_member's_sign": {"agree": 2, "disagree": 0}, "on_each_pair's_order": {"agree": 1, "disagree": 0}}, "all methods": {"on_each_member's_sign": {"agree": 0, "disagree": 2}, "on_each_pair's_order": {"agree": 1, "disagree": 0}}, "HSE06-D3(BJ) against r²SCAN+rVV10": {"on_each_member's_sign": {"agree": 2, "disagree": 0}, "on_each_pair's_order": {"agree": 1, "disagree": 0}, "mean_difference": -0.2, "mean_absolute_difference_as_percent_of_the_mean_size": 52.6, "mean_absolute_difference_in_changes_between_members_as_percent_of_their_mean_size": 50.0}, "rev-vdW-DF2 against r²SCAN+rVV10": {"on_each_member's_sign": {"agree": 2, "disagree": 0}, "on_each_pair's_order": {"agree": 1, "disagree": 0}, "mean_difference": -0.035, "mean_absolute_difference_as_percent_of_the_mean_size": 9.2, "mean_absolute_difference_in_changes_between_members_as_percent_of_their_mean_size": 125.0}, "RPBE against r²SCAN+rVV10": {"on_each_member's_sign": {"agree": 0, "disagree": 2}, "on_each_pair's_order": {"agree": 1, "disagree": 0}, "mean_difference": 0.65, "mean_absolute_difference_as_percent_of_the_mean_size": 171.1, "mean_absolute_difference_in_changes_between_members_as_percent_of_their_mean_size": 100.0}}}, {"quantity": "the reaction energy, in eV", "methods_and_checks": [{"for": ["at the two atoms of the upper terrace's last dimer (bare Si and bare Si)"], "about": "Plane-wave PAW DFT on slabs in the DFT code, with no zero-point terms. A learned potential proposed the structures, r²SCAN+rVV10 converged them, and any other method is a single point on those. This sort of step missed our check against measurements. Against 3 measured activation energies of hydrides' and HCl's sticking on Si(001) and Ge(001), with zero-point terms added and the lowest of our mechanisms for each, r²SCAN+rVV10 was off by 0.33 eV on average (98% of their mean size), and too low in each. On the same structures the error was 0.26 eV (77%) in HSE06-D3(BJ), 0.21 eV (62%) in rev-vdW-DF2, 0.19 eV (57%) in RPBE. An apparent activation energy of sticking is only a rough measure of the saddle's energy from the gas. RPBE has no dispersion term, so can put a state that dispersion binds, as it does a large adsorbed molecule, far too high. The methods' agreement is therefore also counted without it. A value “on a cluster” is a hybrid's on the slab, corrected to the named method on a cluster that is cut from it, and so isn't independent of that hybrid's."}, {"for": ["at two neighbouring rebonded atoms at a step's foot (bare Si and bare Si)"], "about": "Plane-wave PAW DFT on slabs in the DFT code, with no zero-point terms. A learned potential proposed the structures, r²SCAN+rVV10 converged them, and any other method is a single point on those. This sort of step missed our check against measurements. Against 3 measured activation energies of hydrides' and HCl's sticking on Si(001) and Ge(001), with zero-point terms added and the lowest of our mechanisms for each, r²SCAN+rVV10 was off by 0.33 eV on average (98% of their mean size), and too low in each. On the same structures the error was 0.26 eV (77%) in HSE06-D3(BJ), 0.21 eV (62%) in rev-vdW-DF2, 0.19 eV (57%) in RPBE. An apparent activation energy of sticking is only a rough measure of the saddle's energy from the gas. RPBE has no dispersion term, so can put a state that dispersion binds, as it does a large adsorbed molecule, far too high. The methods' agreement is therefore also counted without it."}], "members": [{"member": "at the two atoms of the upper terrace's last dimer (bare Si and bare Si)", "note": "Its own record lists a doubt. In one of its states a bare dimer is flat, and the methods disagree on what that costs.", "r²SCAN+rVV10": -2.38, "CCSD(T) on a cluster": -2.37, "HSE06-D3(BJ)": -2.54, "rev-vdW-DF2": -2.21, "RPBE": -1.67, "ωB97M-V on a cluster": -2.52}, {"member": "at two neighbouring rebonded atoms at a step's foot (bare Si and bare Si)", "r²SCAN+rVV10": -2.65, "HSE06-D3(BJ)": -2.84, "rev-vdW-DF2": -2.64, "RPBE": -2.05}], "agreement": {"margin": 0.03, "all methods but CCSD(T) on a cluster and RPBE and ωB97M-V on a cluster": {"on_each_member's_sign": {"agree": 2, "disagree": 0}, "on_each_pair's_order": {"agree": 1, "disagree": 0}}, "all methods": {"on_each_member's_sign": {"agree": 2, "disagree": 0}, "on_each_pair's_order": {"agree": 1, "disagree": 0}}, "HSE06-D3(BJ) against r²SCAN+rVV10": {"on_each_member's_sign": {"agree": 2, "disagree": 0}, "on_each_pair's_order": {"agree": 1, "disagree": 0}, "mean_difference": -0.175, "mean_absolute_difference_as_percent_of_the_mean_size": 7.0, "mean_absolute_difference_in_changes_between_members_as_percent_of_their_mean_size": 11.1}, "rev-vdW-DF2 against r²SCAN+rVV10": {"on_each_member's_sign": {"agree": 2, "disagree": 0}, "on_each_pair's_order": {"agree": 1, "disagree": 0}, "mean_difference": 0.09, "mean_absolute_difference_as_percent_of_the_mean_size": 3.6, "mean_absolute_difference_in_changes_between_members_as_percent_of_their_mean_size": 59.3}, "RPBE against r²SCAN+rVV10": {"on_each_member's_sign": {"agree": 2, "disagree": 0}, "on_each_pair's_order": {"agree": 1, "disagree": 0}, "mean_difference": 0.655, "mean_absolute_difference_as_percent_of_the_mean_size": 26.0, "mean_absolute_difference_in_changes_between_members_as_percent_of_their_mean_size": 40.7}}}]}